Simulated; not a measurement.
{"formula": "Sr7YbIr2O12", "space_group": "R32", "property": "Mössbauer parameters", "of": {"nucleus": "193Ir"}, "method": {"name": "r²SCAN", "program": "dft", "known_error": "These runs use the DFT code's usual PAW data, as the ground state did."}, "notes": ["The hyperfine field rests on the calculated magnetic order, leaves out its orbital and dipolar parts, which can be as large, and isn't given as a value. It has hardly been tested at this nucleus, and may be several times off.", "Spin–orbit coupling is left out, which can move the gradients at and beside Yb and Ir. In our tests it moved some heavy elements' by next to nothing, and Bi's in Bi₂Se₃ by over half.", "The gradients are those of the magnetic state, whose order, uneven filling of the orbitals or slight distortion can give a site a gradient or an asymmetry that the structure's symmetry forbids.", "The gradient at Ir depends on how its open d shell is filled, which spin–orbit coupling, left out here, can change. In our tests on four salts of Fe with nearly degenerate d orbitals, the splittings were mostly 1.6 to 3 times too large.", "The remaining notes are on the crystal's structure and ground state.", "r²SCAN binds trivalent Yb too weakly, by about 0.6 eV for each Yb atom beyond its usual error, and divalent YbCl₂ by 0.4, in our tests against measurement. It also puts Yb's filled 4f levels too high, which narrows the gap of a compound of divalent Yb or closes it.", "r²SCAN can give a metal moments that are too large, or that the real one lacks, and can choose the wrong order."], "caution": "The crystal's structure or ground state is in some doubt; see the notes after the results.", "structure": {"cell": {"a": 9.764, "c": 11.58}, "sites": [["Sr", "3a", 0, 0, 0], ["Sr", "9d", 0.3651, 0, 0], ["Sr", "9e", 0.6325, 0, 0.5], ["Yb", "3b", 0, 0, 0.5], ["Ir", "6c", 0, 0, 0.2561], ["O", "18f", 0.0246, 0.8445, 0.6358], ["O", "18f", 0.0247, 0.1827, 0.1523]], "relaxed_in": "r²SCAN", "starting_structure": "a guess, made by putting other elements into another crystal's structure, and relaxing or resizing it with learned potentials"}, "values": {"sites": {"Ir": {"isomer_shift_mm_per_s": -1.26, "quadrupole_splitting_mm_per_s": -0.34, "Vzz_1e21_V_per_m2": -2.19, "asymmetry": 0, "Vzz_axis": "along c", "contact_hyperfine_field_T": null}}}, "ground_state": {"method": "r²SCAN", "program": "dft", "energy_above_hull_meV_per_atom": 8, "magnetic_order": "ferromagnetic"}, "notes_on_the_results": {"notes": ["The parameters are for atoms at rest. Velocities are for the γ ray of 73 keV. The splitting has the sign of eQVzz, for the ground level's tabulated quadrupole moment Q of +751 mb (Stone, IAEA, INDC(NDS)-0833, 2021).", "At Ir the calculation gives a contact hyperfine field of −13.7 T, counted as positive along the crystal's net spin moment.", "By Löwdin's projections in the DFT code, Ir's d orbitals hold 7.19 electrons, and dxy + dx²−y² − (dxz + dyz)/2 − dz² is 0.00, with z along the axis of Vzz. These counts move charge from anions to cations, so they compare only between sites with like neighbours, and to about 0.03 electron. A positive imbalance makes Vzz more positive, but uneven p orbitals, which aren't counted, often outweigh it.", "The isomer shift is against Ir metal, from the density at the nucleus by a straight line that is fitted to the measured shifts of 7 sites. So few sites make the known error itself unsure, and five of them are complex ions, which we calculated in salts of our own choice.", "The remaining notes are on the crystal's structure and ground state.", "The Ir ions lie on a symmetry axis and, by a rough count from the net moment, may have their d level partly filled. Uniform strains that split it led to no clearly lower state, but no run started from a Jahn–Teller distortion that alternates from ion to ion. So r²SCAN could have missed a gap that needs such a distortion, or an order of the orbitals or charges.", "The ground state's Fermi level lies about 0.5 eV below a gap of about 2.3 eV, with 2 holes between them for every 22 atoms.", "With an open 4f shell on Yb, the crystal may really have a gap: in our tests r²SCAN left none in NaYbS₂, to which HSE06 gave 2.2 eV."]}, "run_times": {"this_property": ["r²SCAN single point with electric field gradients (22 atoms, 686 k-points, spin-polarised): 2.6 min on 16 vCPUs (Intel Xeon).", "r²SCAN single point with electric field gradients on a coarser k-mesh as a check (22 atoms, 275 k-points, spin-polarised): 11 min on 4 vCPUs (Intel Xeon).", "r²SCAN single point (22 atoms, 8×8×8 k-mesh, spin-polarised): 5.9 min on 16 vCPUs (Intel Xeon).", "Together these used 3.0 vCPU-hours."]}}